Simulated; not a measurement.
{"formula": "K2SO3", "space_group": "P-3m1", "property": "elastic stiffness", "method": {"name": "r²SCAN, from the stresses under strains of about 1% with the atoms relaxed, at 0 K", "program": "dft", "known_error": "In our tests of r²SCAN on semiconductors and insulators without moments, the bulk modulus was typically 6% from the measured one (167 crystals), and the shear modulus 4%, mostly too high (57)."}, "notes": ["The constants are the independent ones, in Voigt's notation, with x along a and y in the plane of a and b.", "The first three moduli are a polycrystal's, as Hill's means of Reuss's and Voigt's bounds, and they give the sound speeds and the Debye temperature. The hydrostatic bulk modulus is a single crystal's, in the limit of zero pressure. The minimum conductivity is Cahill's estimate of what vibrations alone would carry in the same solid fully disordered, at high temperature, and isn't the crystal's.", "An elastically stable crystal can still have unstable vibrations.", "The remaining notes are on the crystal's structure and ground state.", "The gap in r²SCAN is typically 20 to 30% too narrow, by our tests."], "structure": {"cell": {"a": 5.945, "c": 6.953}, "sites": [["K", "1a", 0, 0, 0], ["K", "1b", 0, 0, 0.5], ["K", "2d", "1/3", "2/3", 0.1724], ["S", "2d", "1/3", "2/3", 0.6795], ["O", "6i", 0.1973, 0.8027, 0.7682]], "relaxed_in": "r²SCAN", "starting_structure": "a calculated one from the Materials Project"}, "values": {"bulk_modulus_GPa": 33.5, "shear_modulus_GPa": 11.7, "young_modulus_GPa": 31.5, "poisson_ratio": 0.34, "elastically_stable": true, "elastic_constants_GPa": {"C11": 62.2, "C12": 25.9, "C13": 22.9, "C33": 41.2, "C44": 8.1, "C14": 4.1}, "density_g_per_cm3": 2.47, "hydrostatic_bulk_modulus_GPa": 32.7, "bulk_modulus_bounds_GPa": [32.7, 34.3], "shear_modulus_bounds_GPa": [10.4, 13.1], "universal_anisotropy_index": 1.4, "bulk_over_shear_modulus": 2.85, "young_moduli_along_x_y_z_GPa": [42.5, 42.5, 29.3], "linear_compressibilities_along_x_y_z_per_TPa": [7.09, 7.09, 16.4], "longitudinal_sound_speed_km_per_s": 4.46, "transverse_sound_speed_km_per_s": 2.18, "mean_sound_speed_km_per_s": 2.45, "debye_temperature_K": 280, "minimum_lattice_thermal_conductivity_W_per_m_K": 0.72}, "ground_state": {"method": "r²SCAN", "program": "dft", "energy_above_hull_meV_per_atom": 86, "magnetic_order": "none"}, "run_times": {"this_property": ["r²SCAN relaxation in a fixed cell for the elastic constants, 5 runs (12 atoms, 5×5×5 k-mesh): from 7 s (4 steps) to 72 s (7 steps) on 4 vCPUs, summing to 2.8 min."]}}